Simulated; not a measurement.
{"formula": "KTaO3", "space_group": "Pm-3m", "property": "the optical frequencies, with the atoms that move in each", "method": {"name": "lattice dynamics at Γ, starting from the crystal as relaxed in r²SCAN+D3", "program": "our DFT code", "run_in": "r²SCAN+D3", "as_run": ["Our DFT code calculated the vibrations at Γ by perturbation theory in r²SCAN+D3, for the relaxed crystal."], "in_general": "The harmonic frequencies at the zone centre of the primitive cell are calculated in the ground state's own method and magnetic order, for a metal or an insulator. They leave out the longitudinal shift, anharmonicity and the rest of the zone, so they can't show that a crystal is stable. Against 15 or more crystals' measurements, r²SCAN's and HSE06's highest frequency was typically 2 or 3% off, more if soft. Our DFT code gives the force constants, or VASP the forces on displaced atoms, from which our own scripts take them. The scripts impose the crystal's symmetry and the acoustic sum rule, and find the modes."}, "notes": ["Our DFT code calculated the vibrations at Γ by perturbation theory in r²SCAN+D3, for the relaxed crystal."], "structure": {"cell": {"a": 3.981}, "sites": [["K", "1a", 0, 0, 0], ["Ta", "1b", 0.5, 0.5, 0.5], ["O", "3c", 0, 0.5, 0.5]], "relaxed_in": "r²SCAN+D3", "starting_structure": "a measured one from the Crystallography Open Database"}, "values": {"lowest_optical_vibration_at_Γ_in_cm⁻¹": 41, "highest_vibration_at_Γ_without_the_longitudinal_shift_in_cm⁻¹": 539}, "notes_on_the_results": {"notes": ["Optical vibrations at Γ in cm⁻¹, each with the element that has the largest share of its kinetic energy: 41 (×3, 69% O), 194 (×3, 81% K), 269 (×3, 100% O), 539 (×3, 100% O). In a polar crystal these are the transverse frequencies.", "Each element's frequency in cm⁻¹, if one of its atoms moved in every primitive cell, all in step, with the other atoms held, as a root mean square over sites and directions: K 175, Ta 50 and O 351. That leaves out the forces between an atom and its own copies, the nearest 4.0 Å away, so an atom that moved alone could be far faster. The root mean square of all the frequencies at Γ, with the three acoustic ones as zero, is 284 cm⁻¹."]}, "run_times": {"this_calculation": ["Our DFT code, r²SCAN+D3 DFPT Γ-point phonons with their ground state (5 atoms, 128 k-points): 19 s on 4 vCPUs (Intel Xeon)."]}}